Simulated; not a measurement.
{"formula": "BaTiO3", "space_group": "Pm-3m", "property": "relaxed structure and ground state", "method": {"name": "r²SCAN0", "program": "dft", "in_general": "The crystal is relaxed with density functional theory in a plane-wave PAW code, using r²SCAN0, a hybrid of r²SCAN with a quarter of exact exchange, with spin. DFT starts from a learned potential's guess (PET-MAD or PET-OMat) where that lies near the starting structure, and from the starting structure too where the guess goes far. A few collinear magnetic orders are tried wherever a moment survives, and the relaxation keeps the starting symmetry unless such an order lowers it. All this is at 0 K, for perfectly ordered crystals, without zero-point energy, spin–orbit coupling, a Hubbard U or long-range dispersion forces. Here r²SCAN relaxes each crystal first and searches its magnetic orders. r²SCAN0 then relaxes it again on a coarser k-mesh, and its energy is corrected to the usual mesh by the change that r²SCAN shows between the two. In HSE06, where we tested it, that leaves an error of about 2 meV per atom in an insulator, and up to 20 in a metal. Where both functionals give a crystal no moments and a gap of over 0.15 eV, and r²SCAN shows that the coarser mesh displaces its structure, that is corrected in the same way."}, "structure": {"cell": {"a": 3.967}, "sites": [["Ba", "1a", 0, 0, 0], ["Ti", "1b", 0.5, 0.5, 0.5], ["O", "3c", 0, 0.5, 0.5]], "relaxed_in": "r²SCAN0", "starting_structure": "a calculated one from the Materials Project", "before_relaxation": {"space_group": "Pm-3m", "cell": {"a": 3.993}, "sites": [["Ba", "1a", 0, 0, 0], ["Ti", "1b", 0.5, 0.5, 0.5], ["O", "3c", 0, 0.5, 0.5]]}}, "values": {"volume_Å3_per_atom": 12.48, "density_g_per_cm3": 6.2, "band_gap_eV": 4.32, "least_direct_gap_eV": 4.36, "magnetic_order": "none"}, "measured": ["Measured at 298 K, in space group P4mm: a = 3.990 Å and c = 4.023 Å (Aimi et al., Journal of the Ceramic Society of Japan, 2020; COD 1559964). The relaxed volume is 2.5% smaller. The relaxed crystal is more symmetric than the measured one: its cell's shape differs by strains of up to 0.6%, and its atoms are displaced by up to 0.11 Å."], "notes_on_the_results": {"notes": ["Relaxed BaTiO₃: space group Pm-3m, 5 atoms in the primitive cell, 12.48 Å³ per atom, 6.20 g/cm³", "Neighbours: Ba has 12 O at 2.80 Å [BaO₁₂ cuboctahedron]. Ti has 6 O at 1.98 Å [TiO₆ octahedron]. O has 2 Ti at 1.98 Å (180° apart) and 4 Ba at 2.80 Å. The shortest Ba–Ti distance is 3.44 Å, Ba–Ba 3.97 Å and Ti–Ti 3.97 Å.", "Formation energy: −3.453 eV per atom, from bcc Ba (space group Im-3m), ω-Ti (space group P6/mmm; r²SCAN0 puts this form 25 meV per atom lower than hcp Ti) and O₂ molecules.", "Magnetism: no moments.", "r²SCAN had relaxed the crystal to 12.74 Å³ per atom.", "Band gap (r²SCAN0): 4.32 eV, indirect, from R to Γ. The least direct gap is 4.36 eV, at Γ. On this structure r²SCAN's gap is 2.22 eV, and its least direct gap is 2.31 eV."]}, "run_times": {"this_calculation": ["The learned potential PET-MAD, first guess at the structure, which DFT may not use (5 atoms): 10 s on 4 vCPUs (AMD EPYC).", "r²SCAN single point, 4 runs (5 atoms): from 1 s (5×5×5 k-mesh) to 3 s (686 k-points) on 4 vCPUs (AMD EPYC), summing to 8 s.", "r²SCAN relaxation (5 atoms, 128 k-points, 3 steps): 2 s on 4 vCPUs (AMD EPYC).", "r²SCAN0 relaxation (5 atoms, 5×5×5 k-mesh, 4 steps): 19 s on 16 vCPUs (AMD EPYC).", "r²SCAN single point with band energies, 2 runs (5 atoms, 128 k-points): 1 s (bands at 4 k-points) and 2 s (bands at 44 k-points) on 4 vCPUs (AMD EPYC).", "r²SCAN0 single point (5 atoms, 128 k-points): 12 s on 16 vCPUs (AMD EPYC).", "Together these used 9.8 vCPU-minutes."]}}